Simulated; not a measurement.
{"subject": "InGaZnO₄ with Hf on 25% of the In sites (3.1×10²¹ cm⁻³)", "series": ["Dopants on 25% of the In sites of InGaZnO₄ (3.1×10²¹ cm⁻³)", "Hf on In in InGaZnO₄"], "host": {"name": "InGaZnO₄", "space_group": "R3m", "conventional_vectors_ang": {"a": [-1.655, 2.867, 0.0], "b": [3.311, 0.0, 0.0], "c": [0.0, 0.0, -25.765]}, "about": "Its lattice was relaxed beforehand in our DFT code, with r²SCAN. It's a crystal with its Ga and Zn in separate layers. Real IGZO has those mixed, and in transistors is mostly amorphous.", "conduction_edge_at": "Γ", "valence_edge_at": "0.33 of the way from Γ to Z"}, "cell": {"about": "One neutral dopant in a periodic cell with the undoped lattice, so the dopants form an ordered array, all of them substitutional, with no pairs, clusters or compensating defects. It doesn't show whether so much can be dissolved, or how much of it would be active in a real sample. In particular, one neutral dopant can't form a negative DX centre by taking another's electron.", "formula": "Zn4In3Ga4O16Hf", "nearest_dopants_apart_ang": 6.6, "vectors_ang": [[-3.311, 5.734, 0.0], [6.621, 0.0, 0.0], [0.0, -3.823, -8.588]]}, "structure": {"method": "r²SCAN in VASP 6.6.1 (our patched build), on a k-mesh of 4×4×4, shifted off Γ, with our own optimiser. PBEsol first relaxed 6 starts with no symmetry in a cell of 63 atoms: the dopant on its site, with its neighbours moved out or in, with a bond broken in either of two ways, and shaken. r²SCAN then relaxed the lowest few there, each with the symmetry that it nearly had, and the best once more with no symmetry and a bond stretched. The lowest, and up to three others that might be lower at this concentration, were then relaxed in this cell. A form with less symmetry is taken only if it's lower by about 0.03 eV. In r²SCAN, a dopant whose valence differs from the replaced atom's began with a moment, and unless one is given lost it, or was lower without it. A hybrid's own relaxation, which wasn't run, might trap a carrier that this leaves free.", "site": "In site, beside 6 O", "point_group": "3m", "keeps_the_site's_symmetry": true, "dopant's_move_ang": 0.03, "bonds_ang": ["O 2.099", "O 2.099", "O 2.099", "O 2.099", "O 2.099", "O 2.099"], "the_replaced_atom's_bonds_ang": ["O 2.185", "O 2.185", "O 2.185", "O 2.191", "O 2.191", "O 2.191"], "atoms_near_the_dopant_ang": ["Hf 0.000 0.000 0.000", "O 1.585 -0.915 -1.029", "O -1.585 -0.915 -1.029", "O 0.000 -1.800 1.079", "O 0.000 1.830 -1.029", "O 1.559 0.900 1.079", "O -1.559 0.900 1.079", "O 0.000 0.000 -3.028"]}, "lattice_strain": {"method": "r²SCAN in VASP 6.6.1 (our patched build): the doped cell's stress, less the undoped cell's and corrected for the plane waves' cutoff and the forces left on its atoms, over the host's stiffness. This is the strain that would free the cell, to first order, averaged over the dopant's orientations. It includes the free carriers' own effect. The bands below are at the undoped lattice, and the gap's further change is the undoped host's under this strain, in r²SCAN.", "known_error": "Against measured lattices, for 17 dopants in Si, Ge, diamond, GaAs, GaSb and two oxides, the median error in the strain over the dopants' density was 0.25 Å³, or 9%, with every sign right, which passed our check. In those oxides, Nb's in SrTiO₃ was 1% too large, and Sn's in In₂O₃ 37% too small. It has no layered host.", "mean_linear_strain_percent": 0.374, "by_axis_percent": {"across c": 0.336, "along c": 0.449}, "linear_strain_over_the_dopants'_density_ang3": 1.22, "gap's_further_change_eV": -0.045}, "bands": {"method": "Each method is a self-consistent run in VASP 6.6.1 (our patched build) on the structure above, with a Gaussian smearing of 0.08 eV and no spin–orbit coupling. Our own script unfolds its orbitals by projecting them on the host's Bloch states. A doped cell's band edge is where most of the weight of the host's edge state has gone, so the dopant's own states may lie in the gap beyond it. Where the dopant splits degenerate states, an edge or valley is the mean of those that fold onto one k-point of the cell. Changes are from the same cell with no dopant, and an edge's own shift is against the mean potential at the cores of the host's atoms beyond the dopant's neighbours. A share on an atom is that of the weight within all the atoms' spheres. Carriers count as free where over half of their orbital (or 35%, if that gives a whole number of them) lies on the host's few states nearest the edge, or nearly all on its nearest dozen, and the edge itself holds some. Two filled orbitals that share one such state evenly count as one. The plane waves reach 430 eV, with the PAW files Ga_d_GW, Hf_pv, In_d_GW, O_GW and Zn_GW. The undoped host's Fermi surface for that many carriers comes from fine k-meshes of its primitive cell, in the same method, at 0 K, and gives the rigid bands' values. The unfolded band's shift and slope at 2 pairs of k-points then give the values with the dopant, and those with the same carriers in a uniform background in its place. Those points lie away from the array's Bragg planes, on HSE06's surface for the nearest of 0.5, 1, 2 or 3 carriers in the cell. An ordered array also slows an orbital just by mixing in the host's states that it folds nearby, as a random alloy wouldn't. So the slope is divided by that which the same mixture of up to 14 of the nearest would have in the rigid bands. The Fermi level and the edges keep the array's repulsion between those states, except among nearly level ones, whose mean is taken. The optical mass is ne²/ε₀ωp², with ωp unscreened, so a measured plasma edge lies lower by about √ε∞. It has no enhancement by phonons. None of these functionals has the carriers' dynamical screening, which narrows a real doped crystal's gap, and only the hybrid has part of their exchange. The absorption edge is the lowest vertical transition that the carriers don't block, whether or not it's allowed, with no excitons or band tails. The band that holds no carriers is taken to shift as its edge does. The array folds host states near the conduction edge onto each other, and the dopant's self-consistent potential mixes them. The scattering potential is the root-mean-square matrix element between those that first become nearly level, about 2.69 eV from the edge and 1.12 Å⁻¹ apart, times the cell's volume. Where a second band is nearly level at the same wavevector, the mean includes the element with it too, which may be zero by symmetry. In the Born approximation the rate of scattering between them goes as its square. It isn't a mobility, and says nothing of scattering between other states. It's left out where the dopant mixes them strongly with further levels. Levels are from the doped cell's valence edge, and their ranges are over the k-points that were run. The dopant's own are the states with over a quarter of their weight on it, within the energies that were looked at.", "known_error": "The masses missed our check against measured plasma energies: for 10 pairs of host and dopant, HSE06's median error was 32%, and the meta-GGAs' 19 to 34%. In HSE06, Mo in In₂O₃ got no mass, and counts as a miss. P in Ge was within 1%, Sn in In₂O₃ about 10% too light, C in GaAs 45% too heavy, and Nb in SrTiO₃ 65% too light. Two labs' masses for Al in ZnO themselves differ by a factor of 1.8. The rise of the absorption edge, or of the Fermi level over the valence edge, missed our check: for 10 donors in oxides and GaN, HSE06's was always above the measured one, by a median of 0.24 eV, or 82%, and the meta-GGAs' by 0.23 to 0.29 eV. It had the right order in 39 of the 41 pairs of one lab's samples that differ by over 0.05 eV. The gap's narrowing by carriers missed our check: for Si in β-Ga₂O₃ and Zn in GaAs, HSE06 gave only about 12% of that inferred from measurements, and the meta-GGAs about 5%. In our tests on F in ZnO and Al in Si, a cutoff of 620 eV with finer grids moved the meta-GGAs' change of gap, Fermi level and mass by at most 1%. For Al in 54 atoms of Si, a finer k-mesh moved HSE06's by 3%, 1% and under 1%. The array's shape matters. For 147 dopants in two shapes of cell, scaled to one concentration, r²SCAN's change of gap differed by a median of 0.012 eV (28% of it), and for one in ten by over 0.04 eV, or more than its own size. Between two shapes of cell, for 120 donors and acceptors in r²SCAN, the dopant's effect on the Fermi level differed by a median of 0.006 eV (2% of its depth), and for one in ten by over 0.04 eV (9%). Its effect on the mass differed by under 4% of the mass for nine in ten. ", "HSE06, a screened hybrid": {"k_mesh": "3×3×3, through Γ", "spin": "It was run without spin.", "outcome": "Each dopant gives 1 free electron to the host's conduction band, or 3.1×10²¹ cm⁻³.", "undoped_gap_eV": 2.996, "gap_change_eV": -0.167, "conduction_edge": {"shift_eV": -0.147, "weight_kept_percent": 97, "on_the_dopant_percent": 2.8}, "valence_edge": {"shift_eV": 0.02, "weight_kept_percent": 98, "on_the_dopant_percent": 0.1}, "free_electrons": {"with_the_dopant": {"fermi_level_above_the_conduction_edge_eV": 1.962, "fermi_level_above_the_valence_edge_eV": 4.791, "absorption_edge's_rise_eV": 1.797, "optical_mass_in_electron_masses": 0.649, "unscreened_plasma_energy_eV": 2.55}, "undoped_in_a_uniform_background": {"gap_change_eV": -0.244, "fermi_level_above_the_conduction_edge_eV": 2.116, "absorption_edge's_rise_eV": 1.874, "optical_mass_in_electron_masses": 0.607, "unscreened_plasma_energy_eV": 2.64}, "undoped_with_rigid_bands": {"fermi_level_above_the_conduction_edge_eV": 2.006, "absorption_edge's_rise_eV": 2.008, "optical_mass_in_electron_masses": 0.634, "optical_mass_by_axis": {"across c": 0.532}, "unscreened_plasma_energy_eV": 2.58, "states_at_the_fermi_level_per_eV_cm3": 3.2e+21}}, "band_at_the_fermi_surface": {"slope_over_the_undoped_band's": 0.98, "at_each_pair_of_k_points": [0.97, 0.98], "with_only_the_seven_nearest_put_down_to_the_array": 0.97, "with_the_array's_own_slowing": 0.95, "weight_kept_percent": 92, "on_the_dopant_percent": 3.7, "mostly_in_its_shell": "d", "on_the_replaced_atom_when_undoped_percent": 5.7}, "scattering_potential_for_electrons_eV_ang3": 19.0, "dopant's_own_levels": [{"shell": "d", "lies": "in the conduction band", "mean_eV": 5.88, "range_eV": [5.54, 6.0], "filled_percent": 0, "on_the_dopant_percent": 39}], "energies_looked_at_eV": [-1.1, 6.3]}, "r²SCAN, a meta-GGA": {"k_mesh": "6×6×6, shifted off Γ", "spin": "It was run without spin.", "outcome": "Each dopant gives 1 free electron to the host's conduction band, or 3.1×10²¹ cm⁻³.", "undoped_gap_eV": 1.748, "gap_change_eV": 0.075, "conduction_edge": {"shift_eV": 0.107, "weight_kept_percent": 97, "on_the_dopant_percent": 2.7}, "valence_edge": {"shift_eV": 0.032, "weight_kept_percent": 98, "on_the_dopant_percent": 0.1}, "free_electrons": {"with_the_dopant": {"fermi_level_above_the_conduction_edge_eV": 1.835, "fermi_level_above_the_valence_edge_eV": 3.658, "absorption_edge's_rise_eV": 1.912, "optical_mass_in_electron_masses": 0.703, "unscreened_plasma_energy_eV": 2.45}, "undoped_in_a_uniform_background": {"gap_change_eV": -0.003, "fermi_level_above_the_conduction_edge_eV": 1.997, "absorption_edge's_rise_eV": 1.996, "optical_mass_in_electron_masses": 0.653, "unscreened_plasma_energy_eV": 2.55}, "undoped_with_rigid_bands": {"fermi_level_above_the_conduction_edge_eV": 1.979, "absorption_edge's_rise_eV": 1.981, "optical_mass_in_electron_masses": 0.655, "optical_mass_by_axis": {"across c": 0.56}, "unscreened_plasma_energy_eV": 2.54, "states_at_the_fermi_level_per_eV_cm3": 3.4e+21}}, "band_at_the_fermi_surface": {"slope_over_the_undoped_band's": 0.93, "at_each_pair_of_k_points": [0.92, 0.94], "with_only_the_seven_nearest_put_down_to_the_array": 0.92, "with_the_array's_own_slowing": 0.9, "weight_kept_percent": 91, "on_the_dopant_percent": 3.8, "mostly_in_its_shell": "d", "on_the_replaced_atom_when_undoped_percent": 6.0}, "scattering_potential_for_electrons_eV_ang3": 21.0, "dopant's_own_levels": [{"shell": "d", "lies": "in the conduction band", "mean_eV": 5.32, "range_eV": [4.22, 6.73], "filled_percent": 0, "on_the_dopant_percent": 48}], "energies_looked_at_eV": [-1.2, 5.3]}, "TASK, a meta-GGA made for band gaps": {"k_mesh": "6×6×6, shifted off Γ", "spin": "It was run without spin.", "outcome": "Each dopant gives 1 free electron to the host's conduction band, or 3.1×10²¹ cm⁻³.", "undoped_gap_eV": 2.669, "gap_change_eV": -0.002, "conduction_edge": {"shift_eV": 0.024, "weight_kept_percent": 97, "on_the_dopant_percent": 2.6}, "valence_edge": {"shift_eV": 0.027, "weight_kept_percent": 98, "on_the_dopant_percent": 0.1}, "free_electrons": {"with_the_dopant": {"fermi_level_above_the_conduction_edge_eV": 1.774, "fermi_level_above_the_valence_edge_eV": 4.441, "absorption_edge's_rise_eV": 1.775, "optical_mass_in_electron_masses": 0.699, "unscreened_plasma_energy_eV": 2.46}, "undoped_in_a_uniform_background": {"gap_change_eV": -0.074, "fermi_level_above_the_conduction_edge_eV": 1.933, "absorption_edge's_rise_eV": 1.862, "optical_mass_in_electron_masses": 0.646, "unscreened_plasma_energy_eV": 2.56}, "undoped_with_rigid_bands": {"fermi_level_above_the_conduction_edge_eV": 1.899, "absorption_edge's_rise_eV": 1.901, "optical_mass_in_electron_masses": 0.652, "optical_mass_by_axis": {"across c": 0.548}, "unscreened_plasma_energy_eV": 2.55, "states_at_the_fermi_level_per_eV_cm3": 3.3e+21}}, "band_at_the_fermi_surface": {"slope_over_the_undoped_band's": 0.93, "at_each_pair_of_k_points": [0.92, 0.95], "with_only_the_seven_nearest_put_down_to_the_array": 0.92, "with_the_array's_own_slowing": 0.9, "weight_kept_percent": 91, "on_the_dopant_percent": 3.9, "mostly_in_its_shell": "d", "on_the_replaced_atom_when_undoped_percent": 5.8}, "scattering_potential_for_electrons_eV_ang3": 18.0, "dopant's_own_levels": [{"shell": "d", "lies": "in the conduction band", "mean_eV": 6.07, "range_eV": [4.99, 7.48], "filled_percent": 0, "on_the_dopant_percent": 50}], "energies_looked_at_eV": [-1.2, 6.2]}, "LAK, a meta-GGA made for gaps and bonding": {"k_mesh": "6×6×6, shifted off Γ", "spin": "It was run without spin.", "outcome": "Each dopant gives 1 free electron to the host's conduction band, or 3.1×10²¹ cm⁻³.", "undoped_gap_eV": 1.981, "gap_change_eV": 0.086, "conduction_edge": {"shift_eV": 0.118, "weight_kept_percent": 97, "on_the_dopant_percent": 2.8}, "valence_edge": {"shift_eV": 0.033, "weight_kept_percent": 98, "on_the_dopant_percent": 0.1}, "free_electrons": {"with_the_dopant": {"fermi_level_above_the_conduction_edge_eV": 1.81, "fermi_level_above_the_valence_edge_eV": 3.877, "absorption_edge's_rise_eV": 1.898, "optical_mass_in_electron_masses": 0.691, "unscreened_plasma_energy_eV": 2.47}, "undoped_in_a_uniform_background": {"gap_change_eV": 0.034, "fermi_level_above_the_conduction_edge_eV": 1.961, "absorption_edge's_rise_eV": 1.998, "optical_mass_in_electron_masses": 0.641, "unscreened_plasma_energy_eV": 2.57}, "undoped_with_rigid_bands": {"fermi_level_above_the_conduction_edge_eV": 1.952, "absorption_edge's_rise_eV": 1.954, "optical_mass_in_electron_masses": 0.642, "optical_mass_by_axis": {"across c": 0.554}, "unscreened_plasma_energy_eV": 2.57, "states_at_the_fermi_level_per_eV_cm3": 3.4e+21}}, "band_at_the_fermi_surface": {"slope_over_the_undoped_band's": 0.93, "at_each_pair_of_k_points": [0.92, 0.94], "with_only_the_seven_nearest_put_down_to_the_array": 0.92, "with_the_array's_own_slowing": 0.9, "weight_kept_percent": 91, "on_the_dopant_percent": 4.0, "mostly_in_its_shell": "d", "on_the_replaced_atom_when_undoped_percent": 5.9}, "scattering_potential_for_electrons_eV_ang3": 20.0, "dopant's_own_levels": [{"shell": "d", "lies": "in the conduction band", "mean_eV": 5.43, "range_eV": [4.44, 6.49], "filled_percent": 0, "on_the_dopant_percent": 51}], "energies_looked_at_eV": [-1.1, 5.6]}}, "run_times": ["PBEsol relaxation of a doped cell in VASP, 6 runs (63 atoms): 411 to 732 s each on 8 vCPUs (AMD EPYC, Intel Xeon).", "r²SCAN relaxation of a doped cell in VASP, 15 runs (63 atoms): 705 to 9,971 s each on 32 vCPUs (AMD EPYC, Intel Xeon).", "r²SCAN relaxation of a doped cell in VASP, 2 runs (28 atoms): 690 to 1,165 s each on 16 vCPUs (AMD EPYC).", "r²SCAN bands of the doped cell in VASP (28 atoms): 483 s on 16 vCPUs (AMD EPYC).", "r²SCAN stress of the doped cell in VASP (28 atoms): 713 s on 16 vCPUs (AMD EPYC).", "r²SCAN stress of the undoped cell in VASP (28 atoms): 1,023 s on 16 vCPUs (AMD EPYC).", "r²SCAN bands of the undoped cell in VASP (28 atoms): 681 s on 16 vCPUs (AMD EPYC).", "r²SCAN bands of the undoped cell with carriers in a uniform background in VASP (28 atoms): 618 s on 16 vCPUs (AMD EPYC).", "TASK bands of the doped cell in VASP (28 atoms): 701 s on 16 vCPUs (AMD EPYC).", "TASK bands of the undoped cell in VASP (28 atoms): 800 s on 16 vCPUs (Intel Xeon).", "TASK bands of the undoped cell with carriers in a uniform background in VASP (28 atoms): 610 s on 16 vCPUs (AMD EPYC).", "LAK bands of the doped cell in VASP (28 atoms): 574 s on 16 vCPUs (AMD EPYC).", "LAK bands of the undoped cell in VASP (28 atoms): 643 s on 16 vCPUs (AMD EPYC).", "LAK bands of the undoped cell with carriers in a uniform background in VASP (28 atoms): 654 s on 16 vCPUs (AMD EPYC).", "HSE06 bands of the doped cell in VASP (28 atoms): 4,138 s on 32 vCPUs (AMD EPYC).", "HSE06 bands of the undoped cell in VASP (28 atoms): 2,366 s on 32 vCPUs (AMD EPYC).", "HSE06 bands of the undoped cell with carriers in a uniform background in VASP (28 atoms): 2,464 s on 32 vCPUs (AMD EPYC)."]}